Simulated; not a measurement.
{"material": "amorphous Si₉₃La₇ oxide", "nominal_atomic_percent": {"La": 2.36, "O": 66.27, "Si": 31.37}, "how_its_cells_were_made": "The learned potential PET-MAD-S 1.6 cooled 6 melts of about 100 atoms (starting temperature 4100 to 4500 K) at 91 to 99 K/ps, with its pressure corrected to DFT's, to 45% of their starting temperature, and then to 300 K in a few ps. VASP, in r²SCAN+rVV10 without spin, then relaxed each glass's atoms and volume at 0 K. Springs kept the hot anions from pairing. So fast a quench leaves more disorder than a real glass has, and the composition may really crystallise or unmix.", "cell": "Number 2 of 6. One cell's values scatter about the glass's.", "atoms_in_the_cell": {"La": 2, "O": 65, "Si": 31}, "structure": {"method": "A learned potential's quench, last relaxed in r²SCAN+rVV10 by our DFT code.", "cubic_cell_side_angstrom": 11.483, "positions_angstrom": {"La": [[4.06, 7.59, 3.68], [4.3, 3.53, 9.4]], "O": [[2.13, 0.32, 9.34], [3.22, 1.23, 1.08], [0.32, 8.25, 2.53], [6.91, 3.71, 2.27], [5.65, 1.54, 3.16], [2.11, 2.64, 10.71], [2.88, 4.53, 4.25], [5.9, 6.14, 6.79], [9.77, 11.2, 10.64], [3.25, 0.71, 3.98], [6.29, 3.21, 10.19], [3.56, 6.98, 5.77], [4.66, 8.24, 10.78], [1.9, 3.34, 1.97], [6.16, 8.51, 1.84], [10.39, 6.34, 3.88], [11.32, 0.93, 6.51], [2.52, 8.47, 1.14], [6.76, 9.79, 11.14], [1.04, 10.36, 7.49], [6.19, 5.16, 4.3], [8.3, 1.56, 2.9], [1.09, 10.84, 4.89], [0.4, 0.9, 11.36], [1.67, 10.62, 2.44], [7.73, 6.24, 2.17], [6.82, 1.59, 0.82], [4.97, 0.94, 10.66], [8.45, 10.39, 8.63], [7.72, 10.6, 2.0], [1.08, 7.43, 4.86], [3.77, 6.71, 8.39], [1.35, 7.55, 7.62], [3.83, 4.59, 6.87], [4.04, 3.73, 0.32], [6.12, 7.69, 4.62], [5.41, 6.02, 1.85], [5.91, 10.91, 7.89], [10.5, 7.1, 6.4], [0.39, 3.74, 4.25], [5.46, 0.48, 5.58], [3.22, 9.37, 8.37], [10.33, 10.03, 6.2], [9.1, 8.44, 4.55], [10.16, 0.01, 1.8], [4.96, 1.95, 7.91], [6.59, 8.58, 8.79], [0.89, 5.29, 6.38], [8.95, 10.99, 4.26], [3.42, 0.06, 7.06], [6.91, 7.18, 11.18], [1.93, 2.97, 6.18], [1.22, 5.79, 2.74], [10.77, 3.3, 6.8], [9.5, 1.32, 8.38], [3.27, 10.41, 11.15], [8.22, 6.16, 5.54], [5.11, 10.87, 1.41], [0.36, 2.14, 8.9], [2.19, 7.97, 10.14], [4.43, 2.73, 5.12], [3.35, 9.58, 4.15], [7.67, 9.63, 6.36], [7.52, 0.91, 9.95], [0.21, 9.83, 0.45]], "Si": [[0.35, 6.95, 3.47], [2.38, 10.81, 3.91], [1.17, 9.31, 1.65], [2.46, 10.8, 8.09], [2.85, 2.8, 0.74], [6.89, 2.11, 2.32], [1.59, 4.28, 3.25], [6.61, 7.05, 1.29], [8.85, 0.24, 9.42], [4.13, 0.14, 0.33], [6.63, 6.38, 5.34], [0.63, 6.88, 6.35], [8.96, 9.81, 5.37], [4.28, 6.19, 6.91], [6.46, 10.01, 1.24], [8.82, 0.04, 2.74], [0.54, 3.79, 5.89], [7.13, 9.87, 7.88], [4.98, 0.55, 7.15], [6.23, 8.45, 10.36], [10.81, 1.91, 7.67], [10.85, 11.23, 0.35], [3.18, 8.79, 11.15], [6.42, 1.74, 10.75], [1.21, 1.44, 10.07], [2.61, 7.88, 8.57], [3.28, 3.7, 5.62], [6.57, 5.17, 2.73], [0.2, 10.88, 6.22], [9.52, 6.99, 5.11], [4.69, 1.3, 4.43]]}}, "density": {"method": "The volume that VASP's r²SCAN+rVV10 gave after the learned potential's quench.", "known_error": "It was 4% from the measured density (root mean square) in 45 oxide glasses and dense films.", "caution": "Some of these results are doubtful; see the notes after them.", "g_per_cm3": 2.4, "notes_on_the_results": {"caution": ["In this cell, 10% of the volume lies over 2.2 Å from any atom, where another cell of this glass has 2%. Such holes can put the density, the conductivity and the dielectric constants far under a dense film's."]}}, "thermal_conductivity": {"method": "Calculated by the harmonic theory of Allen and Feldman, in r²SCAN+rVV10 without spin, by our plane-wave PAW DFT code. That relaxed the cell's atoms again at its volume, to 0.003 eV/Å, and found its force constants by perturbation theory, at 500 eV and Γ. They were interpolated to 4×4×4 wavevectors, with the long-ranged forces of the Born charges. A mode's diffusivity sums its couplings to the others by the heat flux, and we gave that sum's delta function a Gaussian's standard deviation of 1.5 meV, which is four spacings of the lower half of the modes. The modes have Bose–Einstein statistics, and the structure is frozen at every temperature. Anharmonicity, the long free paths of sound waves, any electrons' heat and a film's interfaces are left out.", "known_error": "It usually reads low, and it failed its check on films. For about 55 bulk oxide glasses at room temperature, it gave a median 0.8 of the measured value, and 0.65 to 1.1 for eight in ten. About a quarter of those were measured as diffusivities, which we multiplied by our own heat capacities. For 19 oxide and nitride films the median was 0.8 too, but that range was 0.5 to 1.6, and it predicted the changes between one laboratory's films no better than assuming none. In–Zn and In–Ga–Zn oxides read 0.45 to 0.75, and no oxide of Hf or Zr could be checked. Other temperatures are nearly unchecked, and the cold values can be much lower still, as Si₃N₄'s was at 100 K.", "at_300_k_w_per_m_k": 0.818, "along_x_y_and_z_at_300_k_w_per_m_k": [0.815, 0.739, 0.9], "by_temperature_w_per_m_k": {"100 K": 0.391, "150 K": 0.552, "200 K": 0.668, "250 K": 0.753, "300 K": 0.818, "400 K": 0.909, "500 K": 0.967, "600 K": 1.01}}, "dielectric_response": {"method": "Perturbation theory in r²SCAN+rVV10 by our DFT code, on a shifted 2×2×2 mesh, with the ions' part from the harmonic modes at Γ. One soft mode can dominate that part in a cell.", "known_error": "These weren't themselves checked against measurements. In 356 oxide cells both constants were a median 2% above those of a method in VASP, whose static constant erred by about 25% against measured oxides. That one was 1.6 to 1.8 times too high for five of nine films with much La or Zr, and only 0.4 to 0.6 of the four highest measured constants, those of Nb₂O₅, SrTa₂O₆, LaLuO₃ and a bismuth borate.", "electronic_dielectric_constant": 2.19, "static_dielectric_constant": 4.32, "mean_born_charges_e": {"La": 3.51, "O": -1.62, "Si": 3.17}}, "run_times": ["r²SCAN+rVV10 relaxation, perturbation theory with a field and Allen–Feldman sums in our DFT code (98 atoms): 776 s on 16 vCPUs (AMD EPYC)."]}